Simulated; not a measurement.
{"formula": "LaMnFeP2", "space_group": "I-4m2", "property": "magnetic moments under pressure", "method": {"name": "r²SCAN, from cells of slightly less and more volume with the shape and atoms relaxed, at 0 K", "program": "dft", "known_error": "In our tests of r²SCAN on three strongly magnetic metals, the net moment's fall with pressure was within 12% of the measured one in two of them, but three times too small in YFe₂, and in 29 crystals whose d ln m/d ln V was 1 or more, another meta-GGA found no magnetic order in half, and typically differed by a factor of two in the rest."}, "notes": ["The remaining notes are on the crystal's structure and ground state.", "r²SCAN puts the magnetic metals Cr, Fe and Co too low in energy beside many of their compounds, so one that has been made can seem unstable, most of all where that element is among its competing phases.", "r²SCAN can give a metal moments that are too large, or that the real one lacks, and can choose the wrong order."], "caution": "The crystal's structure or ground state is in some doubt; see the notes after the results.", "structure": {"cell": {"a": 3.862, "c": 11.701}, "sites": [["La", "2a", 0, 0, 0], ["Mn", "2c", 0, 0.5, 0.25], ["Fe", "2d", 0, 0.5, 0.75], ["P", "4e", 0, 0, 0.3616]], "relaxed_in": "r²SCAN", "starting_structure": "a calculated one from the Open Quantum Materials Database"}, "values": {"log_moment_slope_with_log_volume": 1.18, "hydrostatic_bulk_modulus_GPa": 78.0}, "ground_state": {"method": "r²SCAN", "program": "dft", "energy_above_hull_meV_per_atom": 88, "magnetic_order": "antiferromagnetic"}, "notes_on_the_results": {"notes": ["With 2% less and more volume (steps of 0.02 in ln V), and the shape and atoms relaxed, in the same magnetic order, the pressure changes by +1.60 and −1.52 GPa, which is a bulk modulus of 78.0 GPa. Each 1% of volume changes a by 0.19% and c by 0.62%.", "The integral of the spin density's size, which is 1.28 μB per atom, changes by −2.47% when squeezed and by +2.26% when stretched, so d ln m/d ln V is 1.18.", "The remaining notes are on the crystal's structure and ground state.", "In its magnetic order, a distortion strains the crystal by up to 0.8%, which is averaged out in the structure that is given."]}, "run_times": {"this_property": ["r²SCAN relaxation in a fixed cell, 8 runs (10 atoms, 504 k-points, spin-polarised): from 20 s to 32 s (both of those: 3 steps) on 16 vCPUs (AMD EPYC), summing to 3.4 min."]}}